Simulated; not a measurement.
{"formula": "NbGa3", "space_group": "I4/mmm", "property": "orbital make-up of the electronic states", "method": {"name": "r²SCAN, with Löwdin's projections of the states", "program": "our DFT code", "known_error": "In our tests on 61 crystals, our DFT code and VASP agreed within 0.05 eV on a centre and 1 point on a share nine times in ten, but another choice of orbitals often changes a share by 10 to 60% of itself, and typically moves a centre by 0.1 eV, or by 0.3 for an early metal's d and 0.7 for a metal's p."}, "notes": ["Our DFT code projects the states on free atoms' orbitals, made orthogonal by Löwdin's method, and our own script averages over energy, so counts and shares are approximate.", "A shell's centre is the mean energy of the middle 80% of its filled states, over all its element's atoms, and its marks are the means around their 10% and 90% points. Its count includes its share of the bonds, so a formally empty shell has one too.", "Energies are from the Fermi level, and states are counted down to −17 eV. A shell may have gaps between its marks, so its centre is a mean and needn't be a level. Weight in a distant band can pull a mark far out, and the centre too.", "Densities of states are of both spins, and are converged to about 5%, except beside narrow peaks and in dips. Those at the Fermi level are averaged over about 0.1 eV, so beside a steep edge they take in its tail.", "The rest of the states lies in shells that aren't named, such as most elements' outer s, or in no orbital, as between the atoms. Most metals' empty p shells aren't projected on, so their neighbours' counts and shares take in part of that weight."], "structure": {"cell": {"a": 3.791, "c": 8.721}, "sites": [["Nb", "2a", 0, 0, 0], ["Ga", "2b", 0, 0, 0.5], ["Ga", "4d", 0, 0.5, 0.25]], "relaxed_in": "r²SCAN", "starting_structure": "a measured one from the Crystallography Open Database"}, "values": {"filled_shells": {"Nb 4d": {"electrons_per_atom": 4.6, "centre_eV": -2.66, "lower_mark_eV": -6.6, "upper_mark_eV": -0.7}, "Ga 4s": {"electrons_per_atom": 1.0, "centre_eV": -7.13, "lower_mark_eV": -10.9, "upper_mark_eV": -3.2}, "Ga 4p": {"electrons_per_atom": 2.0, "centre_eV": -4.49, "lower_mark_eV": -9.5, "upper_mark_eV": -1.7}}, "states_at_the_fermi_level_per_eV_per_atom": 0.15, "mean_states_per_eV_per_atom_in_ranges_from_the_fermi_level": {"−1.5 to 0 eV": 0.27, "−0.3 to 0 eV": 0.16, "0 to 0.3 eV": 0.1, "0 to 1.5 eV": 0.45}, "shares_at_the_fermi_level_percent": {"Nb 4d": 83, "Ga 4p": 13, "Ga 4s": 2, "the rest": 2}, "states_at_the_fermi_level_per_eV_per_atom_of_its_element": {"Nb 4d": 0.49, "Ga 4s": 0.003, "Ga 4p": 0.026}}, "ground_state": {"method": "r²SCAN", "program": "our DFT code", "energy_above_hull_meV_per_atom": 0, "magnetic_order": "none"}, "notes_on_the_results": {"notes": ["Within 1.5 eV of the Fermi level the density of states, per eV and atom and averaged over about 0.1 eV, is highest (0.76) at the upper end of that range. Within 1.5 eV of the Fermi level it is lowest (0.088) at +0.20 eV."]}, "run_times": {"this_property": ["Our DFT code, r²SCAN single point with density of states (4 atoms, 10×10×10 k-mesh, 19×19×19 k-mesh for the density of states): 28 s on 4 vCPUs (Intel Xeon)."]}}